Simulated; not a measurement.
{"formula": "Ca4Al6O12Te", "space_group": "I-43m", "property": "Seebeck coefficient against doping and temperature", "of": {"carriers": "electrons"}, "method": {"name": "Boltzmann equation at a constant relaxation time, on HSE06's bands with spin–orbit coupling, as our own script fitted them to its levels and r²SCAN's", "program": "The DFT code and BoltzTraP2 26.3.1"}, "notes": ["BoltzTraP2 interpolated the bands from 26 k-points that symmetry leaves distinct, and misses further points near the edges by about 1 meV.", "Each mass is that of one parabolic band with as many electrons and the same conductivity or Seebeck coefficient.", "While one sign of carrier conducts, the coefficient depends on how the relaxation time changes with energy, and not on its length. The second set of values has scattering in proportion to the density of states, which in doped crystals missed measurements by more, nearly always falling short, and sometimes had the wrong sign.", "The highest power factor is sought among the dopings of 10¹⁷ to 10²¹ per cm³ that give the coefficient the carriers' own sign, and leave the Fermi level within 0.5 eV of the gap.", "Doping only moves the Fermi level in the static crystal's bands, which is crude at 10²¹ per cm³. Phonon drag and polarons are left out, and whether the crystal can be so doped or so heated isn't calculated.", "The remaining notes are on the crystal's structure and ground state.", "The gap in r²SCAN is typically 20 to 30% too narrow, by our tests.", "With spin–orbit coupling a gap in r²SCAN is usually too narrow, so it needn't be nearer the real one than the gap without."], "caution": "Some of these results are doubtful; see the notes after them.", "structure": {"cell": {"a": 9.161}, "sites": [["Ca", "8c", 0.1968, 0.1968, 0.1968], ["Al", "12d", 0.25, 0.5, 0], ["O", "24g", 0.1504, 0.1504, 0.4371], ["Te", "2a", 0, 0, 0]], "relaxed_in": "r²SCAN", "starting_structure": "a calculated one from the Materials Project"}, "values": {"net_doping_per_cm3": [1e+18, 1e+19, 1e+20, 1e+21], "seebeck_coefficient_microvolt_per_K": {"300 K": [-374, -186, -55, null], "600 K": [-464, -269, -104, null], "900 K": [-517, -321, -142, null]}, "seebeck_coefficient_with_scattering_by_density_of_states_microvolt_per_K": {"300 K": [-324, -145, -34, null], "600 K": [-415, -223, -69, null], "900 K": [-467, -272, -100, null]}, "conductivity_over_relaxation_time_1e18_per_ohm_m_s": {"300 K": [0.07, 0.7, 6.6, null], "600 K": [0.068, 0.68, 6.5, null], "900 K": [0.066, 0.66, 6.3, null]}, "fermi_level_above_the_conduction_band_bottom_eV": {"300 K": [-0.05, 0.03, 0.19, null], "600 K": [-0.15, -0.02, 0.18, null], "900 K": [-0.27, -0.09, 0.16, null]}, "conductivity_mass_in_electron_masses": {"300 K": [0.4, 0.4, 0.43, null], "600 K": [0.41, 0.42, 0.43, null], "900 K": [0.43, 0.43, 0.44, null]}, "seebeck_mass_in_electron_masses": {"300 K": [0.39, 0.39, 0.4, null], "600 K": [0.4, 0.4, 0.4, null], "900 K": [0.4, 0.4, 0.41, null]}, "highest_power_factor_over_relaxation_time_1e10_W_per_m_K2_s": {"300 K": 2.6, "600 K": 7.2, "900 K": 13}, "doping_at_that_power_factor_per_cm3": {"300 K": 2e+19, "600 K": 6e+19, "900 K": 1e+20}, "seebeck_coefficient_at_that_power_factor_microvolt_per_K": {"300 K": -130, "600 K": -136, "900 K": -137}, "gap_of_these_bands_eV": 3.98}, "ground_state": {"method": "r²SCAN", "program": "dft", "energy_above_hull_meV_per_atom": 0, "magnetic_order": "none"}, "notes_on_the_results": {"notes": ["The bands are r²SCAN's, corrected by a fit to HSE06's own levels at 29 k-points. Near the edges the fit misses a point that is left out of it by about 1 meV, on average.", "The bands have a gap of 3.98 eV, against a gap of 3.48 eV in r²SCAN with spin–orbit coupling.", "Within 0.3 eV of their bottom, the conduction bands have minima at Γ (one valley).", "A null Seebeck coefficient at one doping is where the Fermi level would lie over 0.5 eV beyond the gap, which wasn't calculated."], "on_the_method": {"known_error": "In our only tests with gaps over 1 eV in r²SCAN, on three oxides and TiCoSb, whose gaps reach 2.2 eV, it fell short of all 14 measured coefficients, typically by a third."}}, "run_times": {"this_property": ["r²SCAN+SOC single point with band energies, 4 runs (23 atoms, 3×3×3 k-mesh): from 18 s (bands at 4 k-points) to 56 s (bands at 32 k-points) on 16 vCPUs (AMD EPYC), summing to 2.0 min.", "Gaussian-process model of a hybrid's correction to the bands, 3 runs: 1 s each on 4 vCPUs (AMD EPYC), summing to 3 s.", "HSE06+SOC single point with band energies, 4 runs (23 atoms, 3×3×3 k-mesh, light settings): from 3.0 min (bands at 6 k-points) to 4.0 min (bands at 7 k-points) on 32 vCPUs (AMD EPYC), summing to 14 min.", "BoltzTraP2, band interpolation and Boltzmann transport (23 atoms, 8 bands, 26 irreducible k-points): 3 s on 4 vCPUs (AMD EPYC).", "BoltzTraP2, band interpolation and search for valleys (23 atoms, 8 bands, 26 irreducible k-points): 2 s on 4 vCPUs (AMD EPYC).", "Together these used 7.8 vCPU-hours."]}}